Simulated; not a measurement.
{"formula": "Mg2CuGa8", "space_group": "P4/mmm", "property": "electric field gradients and quadrupole couplings", "method": {"name": "r²SCAN", "program": "dft", "known_error": "In our tests on 74 crystals, 83 quadrupole couplings of various elements lay typically 10% from the measured ones, and within 25% four times in five, though small ones can be far off."}, "notes": ["The gradients are for atoms at rest. Vzz is the tensor's principal value of largest size. A coupling is the size of eQVzz/h, for the isotope's tabulated quadrupole moment Q (Stone, IAEA, INDC(NDS)-0833, 2021). A site's number counts its element's sites in the structure's order."], "caution": "Some of these results are doubtful; see the notes after them.", "values": {"sites": {"Mg": {"Vzz_1e21_V_per_m2": 0.27, "asymmetry": 0.0, "isotope": "25Mg", "quadrupole_coupling_size_MHz": 1.3, "highest_NQR_line_MHz": 0.39}, "Cu": {"Vzz_1e21_V_per_m2": 0.55, "asymmetry": 0.0, "Vzz_axis": "along c", "isotope": "63Cu", "quadrupole_coupling_size_MHz": 2.94, "highest_NQR_line_MHz": 1.47}, "Ga1": {"Vzz_1e21_V_per_m2": 3.07, "asymmetry": 0.84, "isotope": "69Ga", "quadrupole_coupling_size_MHz": 12.7, "highest_NQR_line_MHz": 7.06}, "Ga2": {"Vzz_1e21_V_per_m2": 1.93, "asymmetry": 0.0, "isotope": "69Ga", "quadrupole_coupling_size_MHz": 7.97, "highest_NQR_line_MHz": 3.99}, "Ga3": {"Vzz_1e21_V_per_m2": 5.47, "asymmetry": 0.51, "isotope": "69Ga", "quadrupole_coupling_size_MHz": 22.6, "highest_NQR_line_MHz": 11.8}}}, "structure": {"cell": {"a": 4.182, "c": 10.903}, "sites": [["Mg", "2g", 0, 0, 0.3154], ["Cu", "1a", 0, 0, 0], ["Ga", "2e", 0, 0.5, 0.5], ["Ga", "2h", 0.5, 0.5, 0.3038], ["Ga", "4i", 0, 0.5, 0.1286]], "relaxed_in": "r²SCAN", "starting_structure": "a calculated one from the Alexandria database"}, "ground_state": {"method": "r²SCAN", "program": "dft", "energy_above_hull_meV_per_atom": 82, "magnetic_order": "none"}, "notes_on_the_results": {"notes": ["By Löwdin's projections, Cu's d orbitals hold 9.67 electrons, and dxy + dx²−y² − (dxz + dyz)/2 − dz² is −0.02, with z along the axis of Vzz. These counts move charge from anions to cations, so they compare only between sites with like neighbours, and to about 0.03 electron. A positive imbalance makes Vzz more positive, but uneven p orbitals, which aren't counted, often outweigh it.", "At Mg, Ga1, Ga2 and Ga3, a coarser mesh of k-points may change the gradient by up to a quarter, or by 0.04 × 10²¹ V/m² where it is small.", "Where the asymmetry is near 1, Vzz's sign and axis say little."]}, "run_times": {"this_property": ["r²SCAN single point with electric field gradients (11 atoms, 968 k-points): 9 s on 16 vCPUs (AMD EPYC).", "r²SCAN single point with electric field gradients (11 atoms, 432 k-points): 19 s on 4 vCPUs (AMD EPYC).", "r²SCAN single point (11 atoms, 432 k-points): 29 s on 4 vCPUs (AMD EPYC).", "Together these used 5.6 vCPU-minutes."]}}